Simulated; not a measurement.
{"formula": "C5H9CuNO5", "space_group": "P-1", "property": "orbital make-up of the electronic states", "method": {"name": "r²SCAN+rVV10, with Löwdin's projections of the states", "program": "our DFT code", "known_error": "In our tests on 61 crystals, our DFT code and VASP agreed within 0.05 eV on a centre and 1 point on a share nine times in ten, but another choice of orbitals often changes a share by 10 to 60% of itself, and typically moves a centre by 0.1 eV, or by 0.3 for an early metal's d and 0.7 for a metal's p."}, "notes": ["Our DFT code projects the states on free atoms' orbitals, made orthogonal by Löwdin's method, and our own script averages over energy, so counts and shares are approximate.", "A shell's centre is the mean energy of the middle 80% of its filled states, over all its element's atoms, and its marks are the means around their 10% and 90% points. Its count includes its share of the bonds, so a formally empty shell has one too.", "What a shell has below the lowest energy that is counted, as in the 2s bands of N, O and F, is left out, so its count can be short.", "Energies are from the valence-band top, and states are counted down to −12 eV. A shell may have gaps between its marks, so its centre is a mean and needn't be a level. Weight in a distant band can pull a mark far out, and the centre too.", "The shares of the highest filled and the lowest empty state are means over any states that are degenerate with them. Those within 0.3 eV can differ, since a flatter band nearby can outweigh that state.", "The rest of the states lies in shells that aren't named, such as most elements' outer s, or in no orbital, as between the atoms. Most metals' empty p shells aren't projected on, so their neighbours' counts and shares take in part of that weight.", "The remaining notes are on the crystal's structure and ground state.", "r²SCAN binds monovalent Cu in oxides too weakly against divalent Cu and the metal, by about 0.1 eV for each Cu atom in our test against measurement. So it makes Cu₂O unstable against CuO and Cu, though the real one is stable.", "Without a U, the gap in r²SCAN+rVV10 of a compound with moments on an open d shell can be several times too narrow.", "r²SCAN+rVV10 can choose the wrong magnetic order, or give one to a crystal that really has none."], "values": {"filled_shells": {"N 2p": {"electrons_per_atom": 2.9, "centre_eV": -4.48, "lower_mark_eV": -7.7, "upper_mark_eV": -0.6}, "H 1s": {"electrons_per_atom": 0.7, "centre_eV": -5.54, "lower_mark_eV": -9.7, "upper_mark_eV": -2.2}, "Cu 3d": {"electrons_per_atom": 9.3, "centre_eV": -2.14, "lower_mark_eV": -4.6, "upper_mark_eV": -0.5}, "C 2p": {"electrons_per_atom": 2.5, "centre_eV": -5.8, "lower_mark_eV": -8.8, "upper_mark_eV": -3.7}, "O 2p": {"electrons_per_atom": 4.7, "centre_eV": -4.27, "lower_mark_eV": -8.1, "upper_mark_eV": -1.2}}, "shares_within_0.3_eV_of_the_valence_band_top_percent": {"Cu 3d": 65, "O 2p": 27, "H 1s": 2, "N 2p": 1, "C 2p": 1, "the rest": 4}, "shares_within_0.3_eV_of_the_conduction_band_bottom_percent": {"Cu 3d": 61, "O 2p": 30, "H 1s": 4, "C 2p": 1, "the rest": 4}, "shares_of_the_highest_filled_state_percent": {"Cu 3d": 64, "O 2p": 29, "H 1s": 2, "N 2p": 1, "C 2p": 1, "the rest": 4}, "shares_of_the_lowest_empty_state_percent": {"Cu 3d": 62, "O 2p": 28, "H 1s": 4, "C 2p": 1, "the rest": 4}}, "structure": {"cell": {"a": 6.292, "b": 6.958, "c": 9.75, "alpha": 105.77, "beta": 97.47, "gamma": 107.44}, "sites": [["N", "2i", 0.1637, 0.2441, 0.5042], ["H", "2i", 0.1112, 0.7831, 0.3941], ["H", "2i", 0.0247, 0.6649, 0.0984], ["H", "2i", 0.1183, 0.1373, 0.2821], ["H", "2i", 0.1594, 0.2679, 0.7203], ["H", "2i", 0.1036, 0.4758, 0.6679], ["H", "2i", 0.3105, 0.4499, 0.1084], ["H", "2i", 0.4212, 0.1438, 0.5849], ["H", "2i", 0.449, 0.2142, 0.4237], ["H", "2i", 0.4881, 0.5839, 0.4037], ["Cu", "2i", 0.3837, 0.944, 0.8686], ["C", "2i", 0.0321, 0.1788, 0.3708], ["C", "2i", 0.0721, 0.3049, 0.6324], ["C", "2i", 0.1704, 0.7687, 0.0708], ["C", "2i", 0.366, 0.3117, 0.0757], ["C", "2i", 0.4008, 0.2549, 0.5282], ["O", "2i", 0.1727, 0.8363, 0.6538], ["O", "2i", 0.1424, 0.7689, 0.9407], ["O", "2i", 0.2992, 0.1983, 0.9427], ["O", "2i", 0.3454, 0.8723, 0.1735], ["O", "2i", 0.4896, 0.2865, 0.1763]], "relaxed_in": "r²SCAN+rVV10", "starting_structure": "a measured one from the Crystallography Open Database"}, "ground_state": {"method": "r²SCAN+rVV10", "program": "our DFT code", "energy_above_hull_meV_per_atom": 197, "magnetic_order": "antiferromagnetic"}, "notes_on_the_results": {"notes": ["The remaining notes are on the crystal's structure and ground state.", "Its volume ends 8% smaller than in the measured structure from which it began. The calculation leaves out thermal and zero-point expansion."]}, "run_times": {"this_property": ["Our DFT code, r²SCAN+rVV10 single point with density of states (42 atoms, 60 k-points, 540-point k-mesh for the density of states, spin-polarised): 8.7 min on 16 vCPUs (Intel Xeon)."]}}